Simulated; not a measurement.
{"formula": "Co3Ir", "space_group": "I4/mmm", "property": "magnetic moments under pressure", "method": {"name": "r²SCAN, from cells of slightly less and more volume with the shape and atoms relaxed, at 0 K", "program": "dft", "known_error": "In our tests of r²SCAN on three strongly magnetic metals, the net moment's fall with pressure was within 12% of the measured one in two of them, but three times too small in YFe₂, and in 29 crystals whose d ln m/d ln V was 1 or more, another meta-GGA found no magnetic order in half, and typically differed by a factor of two in the rest."}, "notes": ["The values leave out spin–orbit coupling.", "The remaining notes are on the crystal's structure and ground state.", "r²SCAN puts the magnetic metals Cr, Fe and Co too low in energy beside many of their compounds, so one that has been made can seem unstable, most of all where that element is among its competing phases.", "The magnetic orders were compared without spin–orbit coupling, which is strong on Ir, and can change which is lowest.", "r²SCAN can give a metal moments that are too large, or that the real one lacks, and can choose the wrong order."], "values": {"log_moment_slope_with_log_volume": 0.41, "hydrostatic_bulk_modulus_GPa": 230}, "structure": {"cell": {"a": 3.644, "c": 14.468}, "sites": [["Co", "4c", 0, 0.5, 0], ["Co", "4d", 0, 0.5, 0.25], ["Co", "4e", 0, 0, 0.124], ["Ir", "4e", 0, 0, 0.3742]], "relaxed_in": "r²SCAN", "starting_structure": "a calculated one from the Alexandria database"}, "ground_state": {"method": "r²SCAN", "program": "dft", "energy_above_hull_meV_per_atom": 18, "magnetic_order": "ferromagnetic"}, "notes_on_the_results": {"notes": ["With 2% less and more volume (steps of 0.02 in ln V), and the shape and atoms relaxed, in the same magnetic order, the pressure changes by +4.79 and −4.41 GPa, which is a bulk modulus of 230 GPa. Each 1% of volume changes a by 0.34% and c by 0.33%.", "The integral of the spin density's size, which is 1.88 μB per atom, changes by −0.87% when squeezed and by +0.76% when stretched, so d ln m/d ln V is 0.41. The net moment changes by −0.055 and +0.046 μB per formula unit."]}, "run_times": {"this_property": ["r²SCAN relaxation in a fixed cell, 7 runs (8 atoms, 1,125 k-points, spin-polarised): from 8 s (1 step) to 21 s (3 steps) on 16 vCPUs, summing to 93 s."]}}